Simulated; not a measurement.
{"series": "Capture at the (-2/-3) level of Al_Si in 4H-SiC, alone and with a neighbouring defect", "what_changes": "the neighbour", "about": "These values are gathered from the members' own records, and the series may have further members that aren't given here. A pair of members is compared in the methods that have both. The methods disagree on it if two put it in opposite orders, each by more than any stated margin, and it's otherwise too close to tell if one is within that margin. Signs are counted likewise. A percentage is null where the mean size is within the margin. Agreement between methods doesn't show that they're right.", "quantities": [{"quantity": "the level above the valence band, in eV", "methods_and_checks": ["DFT, in supercells of 120 to 224 sites, with the screened hybrid HSE06, r²SCAN with 1/ε∞ of exact exchange (DD-r²SCAN), the middle-range hybrid HISS and plain r²SCAN. Each has its own band edges and its own curves, along the line between the two charges' minima. A small v is a vacancy. HSE06's levels passed their lab check, missing 55 measured ones, mostly in Si, Ge and GaN, by 0.13 eV on average (10% of the gap), while HISS's and r²SCAN's failed it. HSE06's differences within a host missed by 0.14 eV, nearly their own mean size, its only three in oxides were about 0.4 eV too shallow, and no gate oxide or silicon nitride was checked."], "members": [{"member": "Al_Si–v_Si", "note": "It lies on the hexagonal site of Si and the quasi-cubic site of Si. Its own record has further notes.", "HSE06": 2.72, "DD-r²SCAN": 2.88, "HISS": 3.06, "r²SCAN": 2.34}, {"member": "Al_Si–Be_Si", "note": "It lies on the hexagonal site of Si and the quasi-cubic site of Si. Its own record has further notes.", "HSE06": 1.69, "DD-r²SCAN": 1.87, "HISS": 2.05, "r²SCAN": 1.36}, {"member": "Al_Si–Mg_Si", "note": "It lies on the hexagonal site of Si and the quasi-cubic site of Si. Its own record has further notes.", "HSE06": 1.86, "DD-r²SCAN": 2.03, "HISS": 2.18, "r²SCAN": 1.55}], "agreement": {"margin": 0.03, "all methods": {"on_each_member's_sign": {"agree": 3, "disagree": 0}, "on_each_pair's_order": {"agree": 3, "disagree": 0}}, "DD-r²SCAN against HSE06": {"on_each_member's_sign": {"agree": 3, "disagree": 0}, "on_each_pair's_order": {"agree": 3, "disagree": 0}, "mean_absolute_difference_as_percent_of_the_mean_size": 8.1, "mean_absolute_difference_in_changes_between_members_as_percent_of_their_mean_size": 1.9}, "HISS against HSE06": {"on_each_member's_sign": {"agree": 3, "disagree": 0}, "on_each_pair's_order": {"agree": 3, "disagree": 0}, "mean_difference": 0.34, "mean_absolute_difference_as_percent_of_the_mean_size": 16.3, "mean_absolute_difference_in_changes_between_members_as_percent_of_their_mean_size": 3.9}, "r²SCAN against HSE06": {"on_each_member's_sign": {"agree": 3, "disagree": 0}, "on_each_pair's_order": {"agree": 3, "disagree": 0}, "mean_difference": -0.34, "mean_absolute_difference_as_percent_of_the_mean_size": 16.3, "mean_absolute_difference_in_changes_between_members_as_percent_of_their_mean_size": 6.8}}}, {"quantity": "the mean of the two charges' relaxation energies, in eV", "methods_and_checks": ["DFT, in supercells of 120 to 224 sites, with the screened hybrid HSE06, r²SCAN with 1/ε∞ of exact exchange (DD-r²SCAN), the middle-range hybrid HISS and plain r²SCAN. Each has its own band edges and its own curves, along the line between the two charges' minima. A small v is a vacancy. These missed their lab check: 20 in HSE06, mostly in GaN, were too large by 0.17 eV on average (53% of their mean), as an offset and not a factor, though changes within a host were good to 28%."], "members": [{"member": "Al_Si–v_Si", "note": "It lies on the hexagonal site of Si and the quasi-cubic site of Si. Its own record has further notes.", "HSE06": 0.35, "DD-r²SCAN": 0.37, "HISS": 0.41, "r²SCAN": 0.31}, {"member": "Al_Si–Be_Si", "note": "It lies on the hexagonal site of Si and the quasi-cubic site of Si. Its own record has further notes.", "HSE06": 0.58, "DD-r²SCAN": 0.63, "HISS": 0.76}, {"member": "Al_Si–Mg_Si", "note": "It lies on the hexagonal site of Si and the quasi-cubic site of Si. Its own record has further notes.", "DD-r²SCAN": 0.42, "HISS": 0.49, "r²SCAN": 0.33}]}, {"quantity": "the classical barrier to capturing an electron, in eV, where the level is in the gap and the curves give one under 2.5", "methods_and_checks": ["DFT, in supercells of 120 to 224 sites, with the screened hybrid HSE06, r²SCAN with 1/ε∞ of exact exchange (DD-r²SCAN), the middle-range hybrid HISS and plain r²SCAN. Each has its own band edges and its own curves, along the line between the two charges' minima. A small v is a vacancy. These missed their lab check: half of 16 in HSE06 were 0.12 to 2.3 eV where the measured activation energy is under 0.09, so a high one doesn't show that the real capture is slow."], "members": [{"member": "Al_Si–v_Si", "note": "It lies on the hexagonal site of Si and the quasi-cubic site of Si. Its own record has further notes. HSE06's, DD-r²SCAN's and HISS's rest on an extended curve.", "HSE06": 0.0, "DD-r²SCAN": 0.04, "HISS": 0.02, "r²SCAN": 0.0}, {"member": "Al_Si–Be_Si", "note": "It lies on the hexagonal site of Si and the quasi-cubic site of Si. Its own record has further notes."}, {"member": "Al_Si–Mg_Si", "note": "It lies on the hexagonal site of Si and the quasi-cubic site of Si. Its own record has further notes."}]}]}